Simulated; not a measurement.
{"formula": "Mg5ZnO6", "space_group": "C2/m", "property": "quasiparticle band gap", "method": {"name": "G₀W₀ from r²SCAN with the DFT code's correction for the incomplete basis and the self-energy's off-diagonal terms, without phonons or spin–orbit coupling, but for the values that name the coupling", "program": "The DFT code, with the basis correction and the off-diagonal terms from", "known_error": "In our tests on 8 compounds of Zn, G₀W₀ from r²SCAN with the basis correction and the self-energy's diagonal alone missed 4 measured band gaps by 0.3 eV on average (by 11% in the median) and by 0.6 at worst, and was too wide in 3 and too narrow in 1. It lay from 0.13 eV below to 1.20 eV above the 4 measured optical gaps, which excitons can lower, and differed from them by 18% in the median. Spin–orbit coupling was included in those tests. This record also has the off-diagonal terms, which usually narrow the gaps of Zn's oxides. With them and with spin–orbit coupling, in 3 compounds of Zn, G₀W₀ from r²SCAN missed 3 measured band gaps by 0.2 eV on average (by 9% in the median) and by 0.3 at worst, and was too wide in 2 and too narrow in 1."}, "notes": ["For the gap with spin–orbit coupling, each band edge is moved as the coupling moves it in r²SCAN.", "Excitons absorb light below this gap: by some tens of meV in a covalent semiconductor, by up to several tenths of an eV in an oxide, and by 1 to 4 eV where molecular ions or separate groups, such as NO₂⁻ or VO₄³⁻, hold them.", "Coordinates of k are in the reciprocal axes of the conventional cell."], "values": {"band_gap_eV": 6.85, "gap_type": "indirect", "valence_top_at": "zone-boundary point k = (0, 1, 0)", "conduction_bottom_at": "Γ", "least_direct_gap_eV": 7.18, "least_direct_gap_at": "Γ", "numerical_error_eV": 0.25, "quasiparticle_weight_at_valence_top": 0.8, "quasiparticle_weight_at_conduction_bottom": 0.85, "gap_between_the_same_states_in_r²SCAN_eV": 4.46, "gap_between_the_same_states_with_bare_exchange_eV": 14.6, "band_gap_with_spin_orbit_eV": 6.85, "least_direct_gap_with_spin_orbit_eV": 7.17}, "structure": {"cell": {"a": 5.164, "b": 8.94, "c": 5.163, "beta": 109.51}, "sites": [["Mg", "2a", 0, 0, 0], ["Mg", "4g", 0, 0.3346, 0], ["Mg", "4h", 0, 0.1669, 0.5], ["Zn", "2d", 0, 0.5, 0.5], ["O", "4i", 0.2467, 0, 0.7535], ["O", "8j", 0.2472, 0.1687, 0.2479]], "relaxed_in": "r²SCAN", "starting_structure": "a calculated one from the Alexandria database"}, "ground_state": {"method": "r²SCAN", "program": "dft", "energy_above_hull_meV_per_atom": 15, "band_gap_eV": 4.46, "magnetic_order": "none"}, "notes_on_the_results": {"notes": ["On 64 k-points, with the screening and the empty bands cut off at 100 eV, G₀W₀'s gap is an unconverged 6.40 eV between the two states that form the edges with the basis correction, but before the bands mix. Extrapolating the mesh, from 27 and 64 points, changes that by −0.02 eV. The DFT code's own correction for the incomplete basis, taken from two further runs on that finer mesh, one without it and one with it and with the program's own choice of bands and screening cutoff, changes it by +0.55 eV. The self-energy's off-diagonal terms, which let the bands mix, are from one more run on that mesh, and change the gap by −0.08 eV. The numerical error is about ±0.25 eV, mostly from the basis. The basis's share of that error isn't measured for this crystal, but is taken as 40% of the correction, and at least 0.25 eV. That of the mixing isn't estimated, and is left out.", "Where r²SCAN mixes Zn's filled 3d levels into the valence top, the off-diagonal terms can undo part of that and raise the top, though no second code has checked by how much.", "The weights Z, the gaps between the same states and any remark on the bands' order are for the states before they mix.", "The compact d levels of Zn converge very slowly with the basis in GW, so where they form a band edge, the gap rests on the DFT code's correction for that basis, and may be off by a few tenths of an eV. Its accuracy isn't established for Zn, where the error may be larger.", "Spin–orbit coupling changes r²SCAN's gap by under 0.02 eV.", "The quasiparticle equation is linearised, but for the off-diagonal terms' effect, which is the difference between its roots with and without them. The weights Z are from the runs without the basis correction.", "The DFT code gives the quasiparticle levels and their correction for the basis, and our own scripts extrapolate them in k-points and interpolate them onto a denser mesh of k-points."]}, "run_times": {"this_property": ["G₀W₀@r²SCAN quasiparticle energies with their ground state (12 atoms, 3×3×3 k-mesh, 304 bands, 100 eV screening cutoff): 15 s on 4 vCPUs (AMD EPYC).", "G₀W₀@r²SCAN quasiparticle energies with their ground state (12 atoms, 4×4×4 k-mesh, 304 bands, 100 eV screening cutoff): 13 s on 16 vCPUs (AMD EPYC).", "r²SCAN single point with band energies (12 atoms, 84 k-points, bands at 9 k-points): 7 s on 4 vCPUs (AMD EPYC).", "G₀W₀@r²SCAN quasiparticle energies without the basis correction, with their ground state (12 atoms, 4×4×4 k-mesh, 304 bands, 100 eV screening cutoff): 34 s on 4 vCPUs (AMD EPYC).", "G₀W₀@r²SCAN quasiparticle energies with the basis correction, with their ground state (12 atoms, 4×4×4 k-mesh, 220 bands, 100 eV screening cutoff): 34 s on 4 vCPUs (AMD EPYC).", "G₀W₀@r²SCAN quasiparticle energies with the basis correction and off-diagonal terms, with their ground state (12 atoms, 4×4×4 k-mesh, 220 bands, 100 eV screening cutoff): 76 s on 4 vCPUs (Intel Xeon).", "r²SCAN+SOC single point with band energies (12 atoms, 84 k-points, with a search for the band edges over many further k-points): 13 s on 16 vCPUs (AMD EPYC).", "Together these used 18 vCPU-minutes."]}}